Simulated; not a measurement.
{"formula": "Y3Mg3Pd2Au", "space_group": "P-62m", "property": "plasma frequency and Fermi velocity", "method": {"name": "r²SCAN", "program": "The DFT code and BoltzTraP2 26.3.1", "known_error": "In our tests on 28 metals, its plasma frequencies missed the measured ones by 13% in the median and were mostly too high, most of all in the magnets Fe and FeSn, at 1.7 and 2.6 times the measured."}, "notes": ["BoltzTraP2 interpolated the bands from 612 irreducible k-points. The sums over the Fermi surface are at 300 K, without spin–orbit coupling. The plasma frequency is Drude's, unscreened. All electrons are taken to have one mean free path λ, which isn't calculated. Correlations that make electrons heavier are left out."], "structure": {"cell": {"a": 7.443, "c": 4.119}, "sites": [["Y", "3f", 0.4136, 0, 0], ["Mg", "3g", 0.7524, 0, 0.5], ["Pd", "2d", "1/3", "2/3", 0.5], ["Au", "1a", 0, 0, 0]], "relaxed_in": "r²SCAN", "starting_structure": "a calculated one from the Open Quantum Materials Database"}, "values": {"plasma_frequency_eV": 3.55, "rms_fermi_velocity_1e5_m_per_s": 3.56, "resistivity_times_mean_free_path_1e-16_ohm_m2": 16.7, "lowest_plasma_frequency_eV": 2.65, "highest_plasma_frequency_eV": 4.87, "resistivity_times_mean_free_path_along_best_axis_1e-16_ohm_m2": 8.84, "resistivity_times_mean_free_path_along_worst_axis_1e-16_ohm_m2": 29.9}, "ground_state": {"method": "r²SCAN", "program": "dft", "energy_above_hull_meV_per_atom": 8, "magnetic_order": "none"}, "notes_on_the_results": {"notes": ["The plasma frequency is 2.65 eV in the ab plane and 4.87 along c, with a root mean square of 3.55. On their own k-mesh, these sums have 0.84 states per eV and atom at the Fermi level.", "The resistivity times λ is 29.9 × 10⁻¹⁶ Ω m² in the ab plane and 8.84 along c, with a harmonic mean of 16.7."]}, "run_times": {"this_property": ["r²SCAN single point with band energies (9 atoms, 270 k-points, bands at 48 k-points): 22 s on 4 vCPUs (AMD EPYC).", "r²SCAN single point with band energies, 6 runs (9 atoms, 270 k-points): from 14 s (bands at 108 k-points) to 50 s (bands at 612 k-points) on 16 vCPUs (AMD EPYC), summing to 2.5 min.", "BoltzTraP2, band interpolation and Boltzmann transport, 4 runs (9 atoms, 7 bands): from 5 s (48 irreducible k-points) to 10 s (612 irreducible k-points) on 4 vCPUs (AMD EPYC), summing to 28 s.", "Together these used 44 vCPU-minutes."]}}